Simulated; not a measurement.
{"formula": "HfZrRuRh", "space_group": "F-43m", "property": "Bader charges", "method": {"name": "r²SCAN, with Bader's analysis of the density", "program": "our DFT code", "known_error": "In our tests on over 100 crystals, our DFT code's and VASP's mean charges of an element differed by 0.01 e in the median, and by about 0.3 e at most, in perchlorates, where our DFT code's match a calculation with all the electrons."}, "notes": ["A Bader charge is not an oxidation state: in a salt it's usually smaller, and in an alloy it also counts how the atoms share the space.", "Our own script averages the atoms' charges, and gives any maximum of the density on a bond between two like atoms of a non-metal or metalloid to those atoms.", "Electrons between the atoms, as in an electride, count as an atom's unless the density has a maximum there.", "The values leave out spin–orbit coupling."], "structure": {"cell": {"a": 6.51}, "sites": [["Hf", "4a", 0, 0, 0], ["Zr", "4b", 0.5, 0.5, 0.5], ["Ru", "4c", 0.25, 0.25, 0.25], ["Rh", "4d", 0.75, 0.75, 0.75]], "relaxed_in": "r²SCAN", "starting_structure": "a calculated one from the Open Quantum Materials Database"}, "values": {"mean_charges_e": {"Hf": 1.55, "Zr": 1.58, "Ru": -1.6, "Rh": -1.54}, "mean_basin_volumes_Å3": {"Hf": 13.4, "Zr": 13.0, "Ru": 21.7, "Rh": 20.9}}, "ground_state": {"method": "r²SCAN", "program": "our DFT code", "energy_above_hull_meV_per_atom": 74, "magnetic_order": "none"}, "run_times": {"this_property": ["Our DFT code, r²SCAN single point with Bader charges (4 atoms, 15×15×15 k-mesh): 19 s on 4 vCPUs (AMD EPYC)."]}}